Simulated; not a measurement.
{"formula": "Na3Fe2(PO4)3", "space_group": "C2/c", "property": "band gap", "method": {"name": "HSE06, without phonons or spin–orbit coupling", "program": "dft", "known_error": "In our tests on 44 magnetic insulators of 3d metals, HSE06 missed the measured gap, mostly an edge of absorption, by 0.7 eV on average, and was usually too wide."}, "notes": ["Excitations within a partly filled d shell can absorb light far below this gap.", "Coordinates of k are in the reciprocal axes of the conventional cell.", "The remaining notes are on the crystal's structure and ground state.", "r²SCAN+U can choose the wrong magnetic order, or give one to a crystal that really has none."], "values": {"band_gap_eV": 3.93, "gap_type": "indirect", "valence_top_at": "Γ", "conduction_bottom_at": "zone-boundary point k = (0.5, 0.5, 0)", "least_direct_gap_eV": 3.96, "least_direct_gap_at": "Γ", "sizes_of_the_largest_moments_within_atomic_spheres_μB": {"Fe": 4.04}}, "structure": {"cell": {"a": 15.149, "b": 8.778, "c": 8.814, "beta": 125.65}, "sites": [["Na", "4c", 0.25, 0.25, 0], ["Na", "8f", 0.1784, 0.0695, 0.2412], ["Fe", "8f", 0.1027, 0.2557, 0.5573], ["P", "4e", 0, 0.955, 0.25], ["P", "8f", 0.1495, 0.4017, 0.2625], ["O", "8f", 0.0421, 0.3315, 0.1037], ["O", "8f", 0.073, 0.0552, 0.4247], ["O", "8f", 0.0785, 0.1419, 0.7343], ["O", "8f", 0.1574, 0.4253, 0.7481], ["O", "8f", 0.1686, 0.3682, 0.4503], ["O", "8f", 0.2383, 0.3262, 0.2518]], "relaxed_in": "r²SCAN+U (U = 2.5 eV on Fe)", "starting_structure": "a calculated one from the Materials Project"}, "ground_state": {"method": "r²SCAN+U", "program": "dft", "energy_above_hull_meV_per_atom": 0, "band_gap_eV": 2.77, "magnetic_order": "antiferromagnetic"}, "run_times": {"this_property": ["HSE06 single point with band energies (40 atoms, 16 k-points, bands at 4 k-points, spin-polarised): 94 s on 16 vCPUs (AMD EPYC)."]}}